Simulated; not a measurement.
{"formula": "Sn3As2Te2S4", "space_group": "R-3m", "property": "electronic permittivity and Born charges", "method": {"name": "HSE06 perturbation theory, with the ions held, on the structure from r²SCAN+rVV10", "program": "dft", "known_error": "In our tests of HSE06 on 19 crystals without moments, the electronic permittivity was typically 2% from the measured one, and at worst 35% too low."}, "notes": ["The structure's stability wasn't tested in HSE06.", "The remaining notes are on the crystal's structure and ground state.", "The ground state's two gaps alone don't show whether spin–orbit coupling has inverted the bands."], "caution": "Some of these results are doubtful; see the notes after them.", "values": {"electronic_permittivity": null, "refractive_index": null, "principal_refractive_indices": null, "birefringence": null, "reflectance_below_the_gap": null, "electronic_polarisability_Å3_per_formula_unit": null, "electronic_permittivity_tensor": null, "born_charges_e": null}, "structure": {"cell": {"a": 3.999, "c": 59.01}, "sites": [["Sn", "3a", 0, 0, 0], ["Sn", "6c", 0, 0, 0.2751], ["As", "6c", 0, 0, 0.4461], ["Te", "6c", 0, 0, 0.1939], ["S", "6c", 0, 0, 0.0856], ["S", "6c", 0, 0, 0.3622]], "relaxed_in": "r²SCAN+rVV10", "starting_structure": "a calculated one, made by putting other elements into a structure from the Materials Project or the Crystallography Open Database and relaxing it with the learned potential PET-OMat"}, "ground_state": {"method": "r²SCAN+rVV10", "program": "dft", "energy_above_hull_meV_per_atom": 87, "magnetic_order": "none"}, "notes_on_the_results": {"notes": ["The numbers that follow are only as calculated, and are too unsure to count as results. The response to a field didn't converge with the k-points of our usual mesh, and no finer one was run.", "Electronic permittivity ε∞, with the ions held: 33.05 in the plane of a and b and 23.95 along c, with a mean of 30.01. Well below the gap and above the vibrations, the mean gives a refractive index of 5.479, and the birefringence is 0.854, with the lower index for a field along c.", "Born charges in e, as means over directions: Sn1 +4.73 (principal values +3.96, +5.11 and +5.11), Sn2 +4.94 (principal values +3.89, +5.47 and +5.47), As +6.60 (principal values +2.45, +8.68 and +8.68), Te −3.00 (principal values −4.44, −4.44 and −0.12), S1 −5.82 (principal values −6.88, −6.88 and −3.71), S2 −5.08 (principal values −5.38, −5.38 and −4.50).", "Where the gap without exact exchange is narrow or closed, as it is here, HSE06's electronic permittivity can be far off.", "Spin–orbit coupling may invert the bands, and these values, which leave it out, could then be far off.", "The remaining notes are on the crystal's structure and ground state.", "In r²SCAN+rVV10, a gap as narrow as this crystal's is often half the real one, or less."]}, "run_times": {"this_property": ["HSE06 single point (11 atoms, 49 k-points): 9 s on 16 vCPUs (AMD EPYC).", "HSE06 DFPT permittivity and Born charges with their ground state (11 atoms, 49 k-points): 22 min on 32 vCPUs (Intel Xeon).", "Together these used 12 vCPU-hours."]}}